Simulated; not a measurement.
{"formula": "MnBPO4(OH)2", "space_group": "P3_221", "property": "band gap", "method": {"name": "HSE06, without phonons or spin–orbit coupling", "program": "dft"}, "notes": ["The least direct gap is taken within one spin.", "Excitations within a partly filled d shell can absorb light far below this gap.", "The remaining notes are on the crystal's structure and ground state.", "r²SCAN+U can choose the wrong magnetic order, or give one to a crystal that really has none."], "values": {"band_gap_eV": 5.86, "gap_type": "between opposite spins", "valence_top_at": "H", "conduction_bottom_at": "Γ", "least_direct_gap_eV": 6.02, "least_direct_gap_at": "Γ", "sizes_of_the_largest_moments_within_atomic_spheres_μB": {"Mn": 4.33}}, "structure": {"cell": {"a": 7.559, "c": 12.936}, "sites": [["Mn", "3a", 0.1229, 0, "2/3"], ["Mn", "3b", 0.2558, 0, "1/6"], ["H", "6c", 0.024, 0.6262, 0.733], ["H", "6c", 0.2851, 0.5995, 0.9291], ["B", "6c", 0.2404, 0.5483, 0.4621], ["P", "6c", 0.0881, 0.3334, 0.0986], ["O", "6c", 0.0137, 0.2248, 0.6657], ["O", "6c", 0.0453, 0.457, 0.5173], ["O", "6c", 0.0772, 0.8658, 0.5101], ["O", "6c", 0.1544, 0.7508, 0.7249], ["O", "6c", 0.2087, 0.5853, 0.8659], ["O", "6c", 0.2453, 0.7146, 0.3975]], "relaxed_in": "r²SCAN+U (U = 1.7 eV on Mn)", "starting_structure": "a calculated one from the Materials Project"}, "ground_state": {"method": "r²SCAN+U", "program": "dft", "energy_above_hull_meV_per_atom": 0, "band_gap_eV": 4.75, "magnetic_order": "ferrimagnetic"}, "notes_on_the_results": {"notes": ["The valence top is in the spin of the positive moments, and the conduction bottom in the other.", "The remaining notes are on the crystal's structure and ground state.", "Its opposed Mn moments are equal, as in an antiferromagnet, and it counts as ferrimagnetic only because no symmetry relates their sites."], "on_the_method": {"known_error": "We have no test on such salts of divalent manganese, and in our tests on ten ionic halides without moments, to which it gave 4 to 6 eV, HSE06 was 1.1 to 2.6 eV narrower than the measured band gap."}}, "run_times": {"this_property": ["HSE06 single point with band energies (66 atoms, 9 k-points, bands at 4 k-points, spin-polarised): 2.5 min on 32 vCPUs (Intel Xeon)."]}}